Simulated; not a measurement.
{"formula": "NaAlO2", "space_group": "Pna2_1", "property": "spin–orbit splittings at the band edges", "method": {"name": "r²SCAN with spin–orbit coupling", "program": "dft", "known_error": "In our tests on 11 semiconductors with no atom heavier than tellurium, r²SCAN's split-off energies were typically 5% under the measured ones (in Carrier and Wei, arXiv:cond-mat/0403409), while its gaps are usually too narrow, and its spin splittings have had only one test against measurement (Sakano et al., arXiv:1205.3005)."}, "notes": ["The bands, and so the gap, were made self-consistent with spin–orbit coupling, with no atom moved.", "Coordinates of k are in the reciprocal axes of the conventional cell.", "The remaining notes are on the crystal's structure and ground state.", "The gap in r²SCAN is typically 20 to 30% too narrow, by our tests."], "values": {"r²SCAN_gap_without_the_coupling_eV": 4.63, "r²SCAN_gap_with_the_coupling_eV": 4.63, "valence_top_at": "zone-boundary point k = (0, 0.5, 0.5)", "conduction_bottom_at": "Γ", "valence_spin_splitting_meV": 0, "conduction_spin_splitting_meV": 0, "conduction_spin_splitting_coefficient_α_eV_Å": "under 0.05"}, "structure": {"cell": {"a": 5.388, "b": 7.007, "c": 5.202}, "sites": [["Na", "4a", 0.0674, 0.1227, 0], ["Al", "4a", 0.0621, 0.6259, 0.0174], ["O", "4a", 0.0333, 0.5785, 0.3487], ["O", "4a", 0.1229, 0.1728, 0.4454]], "relaxed_in": "r²SCAN", "starting_structure": "a calculated one from the Materials Project"}, "ground_state": {"method": "r²SCAN", "program": "dft", "energy_above_hull_meV_per_atom": 0, "magnetic_order": "none"}, "notes_on_the_results": {"notes": ["Without the coupling, neither edge is a threefold level that lies clear of the other bands, so no split-off energy is given.", "Spins at the valence edge: the band's two branches lie within 1 meV of each other. At the zone-boundary point k = (0, 0.5, 0.5) the level is fourfold, or nearly, so no one linear coefficient describes it.", "Spins at the conduction edge: the band's two branches lie within 1 meV of each other. Near Γ they have no splitting that is linear in k, or one with a coefficient under 0.05 eV Å."]}, "run_times": {"this_property": ["r²SCAN+SOC single point with band energies (16 atoms, 54 k-points, with a search for the band edges over many further k-points): 23 s on 16 vCPUs (AMD EPYC)."]}}